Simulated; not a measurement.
{"formula": "Ca3GaAl", "space_group": "Cmcm", "property": "relaxed structure and formation energy", "method": {"name": "r²SCAN", "program": "dft", "known_error": "On alloys and other crystals with few anions or none in our tests, it missed measured formation enthalpies by 0.05 eV per atom and volumes by 1.5% on average. Its competing phases and elements may have used any of our builds. Put on one zero, their energies agreed within 0.13 meV per atom in nine of ten, but about one magnetic run in fifty ended in another state."}, "notes": ["A learned potential took the relaxation's first steps, and DFT finished it. No distortion of lower symmetry was looked for, except any that an order of spins or orbitals brings, so the crystal may be unstable against one.", "The hull is built from a list of measured and predicted phases of these elements, in the same method. Most of those were relaxed by a learned potential and then loosely by DFT, which in a few left the potential's cell as it was.", "The states at the Fermi level are averaged over about 0.1 eV.", "A label such as Ca1 counts that element's sites, in the structure's order.", "The formation energy is relative to fcc Ca, α-Ga and fcc Al.", "Our list of phases has no other structure of this formula, so none was compared."], "structure": {"cell": {"a": 5.213, "b": 20.966, "c": 5.205}, "sites": [["Ca", "4c", 0, 0.0745, 0.25], ["Ca", "4c", 0, 0.2498, 0.25], ["Ca", "4c", 0, 0.4248, 0.25], ["Ga", "4c", 0, 0.66, 0.25], ["Al", "4c", 0, 0.8396, 0.25]], "relaxed_in": "r²SCAN", "before_relaxation": {"source": "a calculated one from the Alexandria database", "space_group": "Cmcm", "cell": {"a": 5.25, "b": 20.718, "c": 5.249}, "sites": [["Ca", "4c", 0, 0.0727, 0.25], ["Ca", "4c", 0, 0.2497, 0.25], ["Ca", "4c", 0, 0.4265, 0.25], ["Ga", "4c", 0, 0.6582, 0.25], ["Al", "4c", 0, 0.8412, 0.25]]}}, "values": {"formation_energy_eV_per_atom": -0.284, "energy_above_hull_meV_per_atom": 81, "cohesive_energy_eV_per_atom": 2.82, "band_gap_eV": 0.0, "states_at_fermi_level_per_eV_per_atom": 0.44, "unenhanced_sommerfeld_coefficient_mJ_per_K2_per_mol_of_atoms": 1.04, "density_g_per_cm3": 2.53, "volume_Å3_per_atom": 28.45, "magnetic_order": "none", "dimensions_of_bonding": 3, "is_polar": false, "nearest_neighbours_Å": {"Ca–Ga": 3.15, "Ca–Al": 3.16}, "neighbours": {"Ca1": "2 Ga at 3.16 Å, 2 Al at 3.17 Å and 9 Ca (5 at 3.68, 2 at 4.07 and 2 at 4.08 Å)", "Ca2": "4 Al (2 at 3.21 and 2 at 3.22 Å), 4 Ga at 3.22 Å and 6 Ca (1 at 3.67 and 5 at 3.68 Å)", "Ca3": "2 Ga at 3.15 Å, 2 Al at 3.16 Å and 9 Ca at 3.67 to 4.09 Å", "Ga": "8 Ca (2 at 3.15, 2 at 3.16 and 4 at 3.22 Å)", "Al": "8 Ca at 3.16 to 3.22 Å"}, "shortest_distances_of_other_pairs_Å": {"Ga–Al": 3.68}, "lowest_mixture_of_other_formulas": [{"formula": "Ca28Ga11", "space_group": "Imm2", "share_of_atoms": 0.686, "formation_energy_eV_per_atom": -0.362, "structure_is_from": "the Materials Project"}, {"formula": "CaAl2", "space_group": "Fd-3m", "share_of_atoms": 0.3, "formation_energy_eV_per_atom": -0.363, "structure_is_from": "the Materials Project"}, {"formula": "Ca8Ga7", "space_group": "P2_13", "share_of_atoms": 0.014, "formation_energy_eV_per_atom": -0.519, "structure_is_by_analogy": true}], "energy_above_that_mixture_meV_per_atom": 81}, "notes_on_the_results": {"notes": ["No lower state came from starting with parallel or opposed spins."]}, "run_times": {"relaxation_and_ground_state": ["The learned potential PET-MAD, first guess at the structure, which DFT may not use (10 atoms): 13 s on 4 vCPUs (AMD EPYC).", "r²SCAN single point, 7 runs (10 atoms): from 11 s (160 k-points, light settings) to 48 s (128 k-points, spin-polarised, light settings) on 4 vCPUs (AMD EPYC), summing to 2.5 min.", "r²SCAN single point, 4 runs (20 atoms, spin-polarised, light settings): from 19 s (80 k-points) to 25 s (64 k-points) on 16 vCPUs (AMD EPYC), summing to 86 s.", "r²SCAN relaxation, 2 runs (10 atoms): 16 s (128 k-points, 6 steps) and 17 s (320 k-points, 4 steps) on 16 vCPUs (AMD EPYC).", "r²SCAN single point with band energies (10 atoms, 160 k-points, bands at 152 k-points): 18 s on 16 vCPUs (AMD EPYC).", "Together these used 48 vCPU-minutes."]}}